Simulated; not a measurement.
{"formula": "Cu2HgGeTe3S", "space_group": "Cm", "property": "lattice thermal conductivity", "of": {"temperature_K": 300}, "method": {"name": "the phonons' Boltzmann equation with three-phonon, four-phonon and isotope scattering but none by electrons, and wave-like tunnelling between branches, on forces from r²SCAN+rVV10", "program": "The DFT code, phono3py 4.13 and FourPhonon 1.3, with our own scripts for the force constants", "known_error": "In our test of r²SCAN near 300 K on 44 crystals that are bonded in three dimensions, it lay typically 13% above single crystals' measured values and 50% above polycrystals', and one in ten was off by a factor of 2. None of those was a metal or a magnet, or held hydrogen."}, "notes": ["Te and S are ordered here on sites with like surroundings, over which a real sample may mix them at random. The conductivity is the ordered model's. Scattering by disorder is left out, so the disordered alloy's may be several times lower, above all where it mixes unlike masses.", "The conductivity is a mean over directions, for the perfect lattice as it is at 0 K, whether or not that survives to this temperature.", "The force constants were fitted to the forces in 178 randomly displaced supercells, without the long-range forces of Born charges, which need a gap.", "The strongest bonds set the cubic forces' share, which says little of a loosely held atom.", "The carriers' medians are weighted by the heat that each mode carries, and that of the free path needn't be the product of the other two. These medians follow whichever modes still carry the heat, so more scattering can raise them.", "Branches are counted from the lowest at each wavevector.", "The phonons' mesh has 1,458 wavevectors, and a listed mode's share of the heat is that of all its equivalent wavevectors together. The modes nearest Γ also stand for the longer waves that the mesh misses, so their shares, and those of the lowest frequencies, depend on the mesh. The four-phonon rates are sampled at random, so the lifetime and share of a mode that is scattered mostly that way can be far off.", "Tunnelling between branches is in the conductivity, and is left out of the shares of the heat and of the medians.", "An element's sites are numbered in the order in which the structure lists them.", "The heat capacity and the diffusivity too are the vibrations' alone.", "The supercells' electrons are smeared by 0.2 eV, which weakens any anomaly that comes from the Fermi surface.", "Wavevectors q are in the reciprocal axes of the conventional cell.", "The values leave out spin–orbit coupling.", "The remaining notes are on the crystal's structure and ground state.", "r²SCAN+rVV10 puts Cu's and Ag's filled d levels too high, so such a compound's gap is typically 0.6 to 1.1 eV too narrow, and can close."], "values": {"conductivity_W_per_m_K": 1.7, "conductivity_by_axis_W_per_m_K": {"a": 1.9, "b": 1.7, "c": 1.6}, "principal_conductivities_W_per_m_K": [1.4, 1.7, 1.9], "isotopically_pure_conductivity_W_per_m_K": 1.7, "conductivity_in_100_nm_grains_W_per_m_K": 1.0, "conductivity_by_axis_within_one_100_nm_grain_W_per_m_K": {"a": 1.2, "b": 1.1, "c": 0.96}, "frequency_below_which_heat_is_carried_in_100_nm_grains_cm-1": {"50%": 41, "90%": 91}, "percent_of_heat_by_the_lowest_three_branches_in_100_nm_grains": 48, "lattice_thermal_diffusivity_mm2_per_s": 1.1, "isochoric_heat_capacity_MJ_per_m3_K": 1.53, "heat_carriers": {"median_free_path_nm": 64, "median_speed_km_per_s": 1.6, "median_lifetime_ps": 31, "percent_of_heat_capacity_that_carries_half_the_heat": 0.38}, "frequency_below_which_heat_is_carried_cm-1": {"50%": 21, "90%": 73}, "percent_of_heat_by_frequency_cm-1": {"0 to 10": 16, "10 to 20": 30, "20 to 30": 18, "30 to 40": 5, "40 to 50": 9, "50 to 60": 7, "60 to 70": 5, "70 to 80": 3, "80 to 90": 2, "90 to 100": 3, "over 100": 4}, "percent_of_heat_by_branch": {"1": 28, "2": 27, "3": 12, "4": 8, "5": 7, "6": 3, "7 to 24": 15}, "modes_that_carry_the_most_heat": [{"branch": 2, "at": "q = (1/9, 0, 0)", "equivalent_wavevectors": 2, "frequency_cm-1": 9, "speed_km_per_s": 1.7, "lifetime_ps": 430, "percent_of_heat": 4.1}, {"branch": 2, "at": "q = (0, 1/9, 0)", "equivalent_wavevectors": 2, "frequency_cm-1": 9, "speed_km_per_s": 2.1, "lifetime_ps": 280, "percent_of_heat": 3.2}, {"branch": 1, "at": "q = (1/9, 1/9, 0)", "equivalent_wavevectors": 4, "frequency_cm-1": 11, "speed_km_per_s": 2.0, "lifetime_ps": 140, "percent_of_heat": 2.9}, {"branch": 1, "at": "q = (1/9, 1/9, −1/9)", "equivalent_wavevectors": 4, "frequency_cm-1": 11, "speed_km_per_s": 1.9, "lifetime_ps": 150, "percent_of_heat": 2.8}, {"branch": 1, "at": "q = (1/9, 0, 0)", "equivalent_wavevectors": 2, "frequency_cm-1": 8, "speed_km_per_s": 1.7, "lifetime_ps": 270, "percent_of_heat": 2.5}, {"branch": 2, "at": "q = (1/9, 0, −1/9)", "equivalent_wavevectors": 2, "frequency_cm-1": 9, "speed_km_per_s": 1.8, "lifetime_ps": 240, "percent_of_heat": 2.5}, {"branch": 3, "at": "q = (0, 0, 1/9)", "equivalent_wavevectors": 2, "frequency_cm-1": 21, "speed_km_per_s": 3.1, "lifetime_ps": 63, "percent_of_heat": 2.1}, {"branch": 1, "at": "q = (0, 1/9, 0)", "equivalent_wavevectors": 2, "frequency_cm-1": 7, "speed_km_per_s": 1.5, "lifetime_ps": 340, "percent_of_heat": 2.0}], "heat_capacity_weighted_anharmonic_linewidth_percent_of_frequency": 2.9, "cubic_forces_at_classical_thermal_displacements_percent_of_harmonic": 24, "four_phonon_percent_of_heat_carrying_phonons_scattering": 21, "tunnelling_percent_of_conductivity": 4}, "structure": {"cell": {"a": 8.453, "b": 8.495, "c": 7.092, "beta": 125.67}, "sites": [["Cu", "4b", 0, 0.2237, 0], ["Hg", "2a", 0.4859, 0, 0.4676], ["Ge", "2a", 0.0084, 0, 0.462], ["Te", "2a", 0.6251, 0, 0.1884], ["Te", "4b", 0.1319, 0.2347, 0.7537], ["S", "2a", 0.0987, 0, 0.2137]], "relaxed_in": "r²SCAN+rVV10", "starting_structure": "a calculated one from the Open Quantum Materials Database"}, "ground_state": {"method": "r²SCAN+rVV10", "program": "dft", "energy_above_hull_meV_per_atom": 36, "magnetic_order": "none"}, "notes_on_the_results": {"notes": ["The direction of the lowest principal value lies 3° from the normal to a and b.", "In r²SCAN+rVV10 the crystal has no gap, or one of under 0.1 eV. Heat that electrons carry, which is most of a good metal's, is left out, and so is their scattering of phonons. In our test, InAs, InSb and black phosphorus, whose calculated gaps are under 0.1 eV, came within 13% of their measured conductivities. Cu, TiC and θ-TaN came within 15% of the lattice's part in published calculations that have that scattering, but W was 4 times as high. Al was about 2 to 3.5 times as high as published even without it. TiN, HfN, TaC and NbC, which were checked for their high values, were 4 to 9 times as high as published lattice parts.", "The conductivity would be 30% higher without four-phonon scattering, and 1% lower in the relaxation-time approximation.", "Our own correction for the longest sound waves, which phono3py's mesh samples poorly, gives 15% of the conductivity.", "The grains' walls are taken to scatter every phonon. The conductivity in grains includes 0.07 W/(m K) of tunnelling, which was calculated again with the walls' scattering added to the modes' widths. The values by axis within one grain include tunnelling.", "Tunnelling isn't calculated again for the mean values without four-phonon scattering and with one isotope of each element, but is held at 0.07 W/(m K).", "By the fitted force constants, the lowest optical mode at Γ is 33 cm⁻¹, moving the atoms mostly along a, with 54% of its kinetic energy on Hg, 29% on Te (24% on Te2) and 16% on Cu; and the lowest mode of the waves that double the cell, at q = (0, 0, 1/2), is 27 cm⁻¹, moving the atoms mostly along a, with 69% of its kinetic energy on Hg and 19% on Te. Under 40 cm⁻¹ the fit can be off by tens of cm⁻¹, and can hide a weak instability. A mode can be low because its atoms are heavy, so these shares needn't show which atom is held most loosely.", "A separate calculation of its harmonic spectrum, by frozen waves, found no imaginary mode at its own wavevectors."]}, "run_times": {"this_property": ["Drawing of randomly displaced supercells: 1 s on 4 vCPUs (AMD EPYC).", "r²SCAN+rVV10 single point, 182 runs: from 14 s (24 atoms, 36 k-points) to 66 s (40 atoms, 60 k-points) on 16 vCPUs, summing to 78 min.", "phono3py and FourPhonon, phonon Boltzmann transport with three-phonon scattering and randomly sampled four-phonon processes, after a fit of force constants to given forces (8 atoms, 1,458 three-phonon q-points): 5.6 min on 16 vCPUs (AMD EPYC).", "Together these used 22 vCPU-hours."]}}